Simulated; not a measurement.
{"material": "amorphous SiO₂/largely crystalline HfO₂ with an oxide layer of 75% Ra and 25% Y", "family": "dipole layers between amorphous silica and largely crystalline hafnia", "design": {"dopant": "Ra", "codopant": "Y", "share": 25}, "added_cations_1e14_per_cm2": {"Ra": 5.44, "Y": 1.81}, "method": "Learned potentials made this structure. NEP89 quenched the two films, and PET-MAD relaxed them, and then, with every mass set to 25 u, melted the middle of the stack at 5000 K, held it at 3200 K for 4.5 ps, cooled it to 1400 K in 9 ps and then to 100 K, and relaxed it. r²SCAN at 500 eV (PAW, Γ point, dipole correction) then relaxed it for up to 12 steps, towards 0.12 eV/Å. Atoms tagged 0 stayed where the potentials put them, and those tagged 2 moved as one body. The undoped stacks' and crystalline oxides' values were calculated beforehand in the DFT code, with the same PAW files. A threshold shift is the vacuum step of a blank, which is the same stack with a layer of HfO₂, less this stack's.", "check_against_measurements": "This method missed its check: for six elements, differences between mean shifts were 0.32 V off, where 0.25 was allowed and predicting no change gives 0.44. That supports a large change's direction, and not its size. The other quantities are unchecked. No measured shift was compared for Ra. Measured with Y alone, in other stacks: −0.14 V for 0.1 nm of its oxide, and −0.22 V for 0.7 nm (Zheng et al., IEEE Transactions on Electron Devices, 2022).", "limits": "There is no silicon channel, gate metal or fixed charge, and the layer was put at the interface by hand. The potentials have no explicit long-range electrostatics. PET-MAD's energies favour large dipoles more than r²SCAN's do, so it probably exaggerates differences between layers. The slab's free faces can set its gap. The melt's height is fixed by an assumed volume for each oxide, which the added thickness mostly repeats.", "note": "This is one small glass. Its step scatters from glass to glass by 0.6 to 1.2 V, depending on the layer, so only the mean of many is a prediction. A state's shares are as the DFT code divides it among the atoms, and another division would give other shares.", "zero_of_the_shifts": "The blank only adds HfO₂ to HfO₂, which should shift nothing, yet its vacuum step lies 0.26 ± 0.05 V from that of the stack with no layer, for an unknown cause. So the zero of these shifts is unsure by about that much, and those from the blank were mostly more negative than the measured ones.", "threshold_shift_of_all_cells_V": {"mean": -0.952, "standard_error": 0.089, "cells": 128, "mean_from_the_stack_with_no_layer": -0.687}, "r2SCAN": {"vacuum_step_hafnia_less_silica_eV": -0.573, "slab_gap_eV": 4.127, "highest_filled_state_shares": {"O": 0.88, "Si": 0.01, "Hf": 0.0, "Ra": 0.08, "Y": 0.03}, "lowest_empty_state_shares": {"O": 0.6, "Si": 0.02, "Hf": 0.25, "Ra": 0.12, "Y": 0.01}, "threshold_shift_V": -0.842, "largest_force_left_eV_per_angstrom": 0.254, "dopants": {"Ra": {"effective_coordination_number": 6.24, "oxygen_bond_angstrom": 2.805, "share_of_its_oxygens_on_Si": 0.26, "share_of_its_oxygens_on_Hf": 0.83}, "Y": {"effective_coordination_number": 4.12, "oxygen_bond_angstrom": 2.184, "share_of_its_oxygens_on_Si": 0.7, "share_of_its_oxygens_on_Hf": 0.4}}, "Si_O_Si_bridges": 42, "oxygens_on_one_Si": 12, "O_O_bonds": 0}, "structure_from_the_learned_potentials": {"cell_angstrom": [10.5, 10.5, 30.0], "elements": "O O O O O Si Si O Si Si Si O Si Si O O O Si O Si Si O O Si Si Si O O O O O Si O O O O O O O O Si O O O Si O O O O O O O O Si O O O Si Si O Si Si Si O Si O Si O O O O O Hf O O O Hf O Hf O O O O O O O Hf O O O Hf Hf O O O O Hf O O O O O O Hf Hf O Hf O Hf O O Hf O O Hf Hf O O Hf O Hf O Hf O Hf O Hf O O Hf O Hf O O Hf O O O O O O O Hf Hf O Ra Ra Y O O O Ra O Ra Ra Y O O O O Ra", "tags": "10101100000011110010110100110001001100111010000101011100101101001011011021122222121211221221222121211111111222211122211221121112221212122121121111111111111111111", "positions_angstrom": [[10.421, 7.815, 11.324], [6.463, 9.793, 5.337], [1.831, 0.875, 12.891], [7.145, 3.904, 5.718], [4.268, 7.527, 10.776], [9.448, 0.771, 9.119], [5.062, 9.721, 6.175], [4.737, 3.018, 6.261], [2.286, 0.317, 6.255], [1.471, 7.931, 7.524], [6.609, 5.971, 8.61], [3.157, 4.156, 7.991], [0.55, 6.504, 12.1], [1.055, 0.6, 14.335], [1.253, 8.107, 9.104], [4.136, 7.827, 14.314], [5.326, 6.929, 8.236], [5.747, 4.28, 6.453], [0.45, 9.633, 14.496], [3.699, 2.698, 7.451], [0.658, 8.882, 10.374], [5.032, 3.08, 10.958], [3.79, 0.089, 5.619], [5.105, 8.85, 13.53], [8.681, 3.822, 6.286], [6.807, 9.943, 8.605], [10.087, 10.044, 9.932], [6.105, 8.236, 12.364], [4.597, 8.189, 6.066], [6.177, 4.528, 8.004], [0.676, 4.201, 8.63], [3.91, 2.246, 10.197], [8.748, 3.639, 7.906], [8.982, 10.395, 5.398], [2.193, 6.813, 12.39], [8.629, 4.399, 10.248], [1.889, 9.407, 6.967], [8.011, 6.479, 7.89], [9.743, 2.194, 9.838], [7.733, 0.719, 9.173], [2.172, 4.303, 9.295], [4.516, 2.015, 8.67], [7.168, 7.494, 15.166], [9.978, 0.842, 7.614], [9.97, 1.032, 5.998], [5.452, 10.163, 7.714], [8.366, 7.775, 5.575], [2.445, 2.951, 10.163], [2.732, 6.909, 7.272], [1.921, 9.463, 11.178], [0.962, 0.732, 5.391], [6.007, 9.698, 14.655], [3.677, 0.818, 10.887], [2.84, 10.49, 11.982], [9.45, 2.54, 5.639], [2.49, 1.681, 7.128], [4.272, 5.468, 12.505], [7.912, 9.303, 5.916], [5.874, 7.781, 10.79], [6.406, 9.053, 9.896], [9.066, 6.73, 6.63], [3.427, 6.27, 11.392], [4.341, 6.862, 6.926], [4.889, 5.607, 6.021], [6.792, 8.918, 15.905], [9.337, 5.275, 5.948], [9.7, 3.778, 9.23], [8.292, 9.471, 16.34], [0.046, 7.358, 6.96], [10.368, 6.497, 13.572], [0.439, 5.114, 11.372], [7.828, 9.237, 7.55], [9.609, 9.351, 23.123], [4.314, 4.008, 19.003], [3.847, 7.186, 18.314], [0.222, 0.602, 22.843], [6.941, 7.601, 24.214], [5.789, 2.351, 24.653], [4.35, 2.349, 23.133], [2.981, 9.343, 24.595], [9.621, 9.332, 20.975], [0.537, 5.852, 24.659], [5.791, 8.798, 17.161], [5.79, 5.855, 24.653], [2.263, 6.102, 16.172], [9.589, 2.259, 20.999], [6.942, 4.102, 24.219], [2.98, 5.846, 24.607], [4.994, 8.952, 20.291], [0.223, 4.1, 22.846], [9.607, 2.352, 23.126], [5.699, 7.71, 18.972], [2.944, 0.6, 22.648], [5.47, 4.099, 22.837], [2.981, 2.342, 24.612], [7.702, 8.608, 19.042], [9.608, 5.852, 23.122], [7.178, 3.338, 19.845], [0.538, 2.349, 24.663], [7.231, 3.918, 15.29], [8.955, 6.018, 16.38], [2.236, 0.966, 15.448], [1.61, 2.127, 20.021], [0.181, 5.722, 17.478], [1.868, 3.03, 15.582], [6.815, 6.336, 20.296], [3.802, 5.265, 17.437], [5.471, 7.598, 22.828], [4.352, 5.848, 23.132], [2.947, 7.587, 22.647], [8.228, 2.355, 24.591], [8.541, 7.496, 20.54], [9.28, 0.596, 18.766], [4.091, 5.638, 21.035], [1.69, 7.597, 24.232], [1.688, 4.096, 24.239], [8.197, 4.101, 22.634], [4.813, 5.442, 15.489], [3.255, 5.93, 14.324], [8.197, 0.606, 22.634], [6.938, 0.602, 24.216], [9.554, 5.812, 21.072], [2.753, 3.707, 20.323], [8.229, 9.352, 24.584], [5.63, 4.511, 20.393], [2.448, 4.083, 14.054], [0.204, 0.666, 20.186], [2.945, 4.089, 22.655], [0.539, 9.349, 24.66], [4.354, 9.348, 23.125], [0.368, 4.018, 16.383], [1.69, 0.597, 24.234], [0.935, 9.754, 18.902], [0.225, 7.602, 22.838], [8.933, 4.012, 20.386], [5.79, 9.351, 24.646], [8.229, 5.855, 24.586], [4.472, 2.717, 21.028], [8.2, 7.599, 22.631], [1.924, 5.108, 18.896], [9.579, 4.41, 18.613], [5.468, 0.601, 22.831], [6.921, 5.654, 16.083], [9.606, 9.067, 18.114], [6.631, 6.404, 10.219], [6.604, 0.613, 20.257], [2.797, 9.024, 16.507], [7.113, 2.808, 10.37], [4.041, 9.936, 12.928], [2.778, 5.562, 10.094], [0.243, 7.95, 16.794], [2.074, 7.578, 20.249], [9.944, 7.261, 19.042], [9.526, 3.806, 13.047], [8.825, 2.392, 16.766], [9.568, 7.901, 14.976], [5.979, 5.703, 17.84], [0.076, 1.872, 14.622], [3.358, 3.424, 16.704], [7.42, 2.528, 12.336], [5.276, 2.876, 13.674]]}, "structure_after_r2SCAN": {"cell_angstrom": [10.5, 10.5, 30.0], "elements": "O O O O O Si Si O Si Si Si O Si Si O O O Si O Si Si O O Si Si Si O O O O O Si O O O O O O O O Si O O O Si O O O O O O O O Si O O O Si Si O Si Si Si O Si O Si O O O O O Hf O O O Hf O Hf O O O O O O O Hf O O O Hf Hf O O O O Hf O O O O O O Hf Hf O Hf O Hf O O Hf O O Hf Hf O O Hf O Hf O Hf O Hf O Hf O O Hf O Hf O O Hf O O O O O O O Hf Hf O Ra Ra Y O O O Ra O Ra Ra Y O O O O Ra", "tags": "10101100000011110010110100110001001100111010000101011100101101001011011021122222121211221221222121211111111222211122211221121112221212122121121111111111111111111", "positions_angstrom": [[10.48, 7.656, 11.25], [6.463, 9.793, 5.337], [2.034, 0.758, 12.856], [7.145, 3.904, 5.718], [4.334, 7.606, 10.77], [9.473, 0.755, 9.136], [5.062, 9.721, 6.175], [4.737, 3.018, 6.261], [2.286, 0.317, 6.255], [1.471, 7.931, 7.524], [6.609, 5.971, 8.61], [3.157, 4.156, 7.991], [0.671, 6.296, 11.912], [1.109, 0.256, 14.16], [1.272, 8.107, 9.09], [4.261, 7.643, 14.216], [5.326, 6.929, 8.236], [5.747, 4.28, 6.453], [0.454, 9.325, 14.007], [3.699, 2.698, 7.451], [0.677, 8.824, 10.39], [5.04, 2.955, 11.016], [3.79, 0.089, 5.619], [5.229, 8.697, 13.485], [8.681, 3.822, 6.286], [6.807, 9.943, 8.605], [10.116, 10.017, 9.954], [6.27, 8.126, 12.343], [4.597, 8.189, 6.066], [6.177, 4.528, 8.004], [0.676, 4.201, 8.63], [3.908, 2.202, 10.2], [8.748, 3.639, 7.906], [8.982, 10.395, 5.398], [2.267, 6.673, 12.295], [8.646, 4.392, 10.254], [1.889, 9.407, 6.967], [8.011, 6.479, 7.89], [9.786, 2.184, 9.823], [7.756, 0.709, 9.147], [2.155, 4.335, 9.36], [4.516, 2.015, 8.67], [7.321, 7.218, 15.038], [9.978, 0.842, 7.614], [9.97, 1.032, 5.998], [5.452, 10.163, 7.714], [8.366, 7.775, 5.575], [2.468, 2.946, 10.171], [2.732, 6.909, 7.272], [1.966, 9.343, 11.193], [0.962, 0.732, 5.391], [6.141, 9.484, 14.642], [3.686, 0.708, 10.752], [2.979, 10.354, 11.908], [9.45, 2.54, 5.639], [2.49, 1.681, 7.128], [4.47, 5.481, 12.366], [7.912, 9.303, 5.916], [5.95, 7.762, 10.78], [6.466, 9.038, 9.89], [9.066, 6.73, 6.63], [3.554, 6.271, 11.314], [4.341, 6.862, 6.926], [4.889, 5.607, 6.021], [7.01, 8.64, 15.804], [9.337, 5.275, 5.948], [9.72, 3.78, 9.239], [8.519, 9.206, 16.147], [0.046, 7.358, 6.96], [10.411, 6.115, 13.323], [0.715, 4.968, 11.031], [7.828, 9.237, 7.55], [10.243, 8.726, 22.81], [4.769, 3.315, 18.562], [4.326, 6.689, 18.151], [0.856, -0.024, 22.53], [7.575, 6.976, 23.901], [6.423, 1.726, 24.34], [4.984, 1.724, 22.82], [3.615, 8.718, 24.282], [10.233, 8.726, 20.676], [1.171, 5.226, 24.346], [6.087, 8.525, 17.121], [6.424, 5.229, 24.34], [2.454, 5.758, 16.063], [10.186, 1.688, 20.694], [7.576, 3.477, 23.906], [3.614, 5.221, 24.294], [5.466, 8.48, 20.277], [0.857, 3.474, 22.533], [10.241, 1.726, 22.812], [6.097, 7.346, 18.869], [3.578, -0.026, 22.335], [6.104, 3.474, 22.524], [3.615, 1.717, 24.299], [8.165, 8.18, 18.851], [10.242, 5.226, 22.809], [7.775, 2.848, 19.541], [1.172, 1.724, 24.35], [7.523, 3.636, 15.056], [9.169, 5.719, 16.183], [2.201, 0.523, 15.372], [2.232, 1.479, 19.812], [0.437, 5.382, 17.05], [2.055, 2.665, 15.201], [7.332, 5.913, 19.964], [3.971, 4.77, 17.303], [6.105, 6.972, 22.514], [4.986, 5.222, 22.819], [3.581, 6.962, 22.334], [8.862, 1.73, 24.278], [9.083, 6.954, 20.224], [9.832, 0.136, 18.501], [4.748, 4.966, 20.683], [2.324, 6.972, 23.919], [2.322, 3.471, 23.926], [8.831, 3.476, 22.321], [5.068, 5.157, 15.328], [3.512, 5.668, 14.201], [8.831, -0.02, 22.321], [7.572, -0.023, 23.903], [10.143, 5.264, 20.751], [3.442, 3.025, 20.105], [8.863, 8.727, 24.27], [6.236, 4.129, 19.645], [2.714, 3.844, 13.78], [0.786, 0.083, 19.92], [3.579, 3.464, 22.342], [1.173, 8.724, 24.347], [4.988, 8.722, 22.812], [0.591, 3.706, 15.932], [2.324, -0.028, 23.921], [1.425, 9.186, 18.604], [0.859, 6.977, 22.525], [9.556, 3.453, 20.09], [6.424, 8.726, 24.333], [8.863, 5.23, 24.273], [5.094, 2.051, 20.683], [8.834, 6.974, 22.318], [2.479, 4.535, 18.687], [10.11, 3.936, 18.309], [6.102, -0.024, 22.518], [7.147, 5.311, 15.888], [10.002, 8.659, 17.842], [6.663, 6.377, 10.203], [7.217, 0.189, 20.032], [3.144, 8.747, 16.54], [7.072, 2.808, 10.255], [4.234, 9.815, 12.81], [3.001, 5.586, 9.97], [0.472, 7.7, 16.364], [2.439, 6.906, 20.024], [10.399, 6.77, 18.669], [9.686, 3.482, 12.839], [9.096, 2.0, 16.58], [9.696, 7.66, 14.649], [6.382, 5.1, 17.735], [0.135, 1.525, 14.409], [3.58, 3.019, 16.285], [7.51, 2.28, 12.111], [5.473, 2.492, 13.663]]}, "run_times": ["melt and quench of 2 cells with the learned potential PET-MAD, 64 runs (161 atoms): 4,298 to 8,013 s each on 4 vCPUs (AMD EPYC).", "r²SCAN relaxation, 128 runs (161 atoms): 317 to 2,439 s each on 16 vCPUs (AMD EPYC, Intel Xeon).", "HSE06 single point, 4 runs (161 atoms): 705 to 939 s each on 16 vCPUs (AMD EPYC, Intel Xeon)."]}